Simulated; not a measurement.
{"material": "amorphous SiO₂/largely crystalline HfO₂ with an oxide layer of 75% Pm and 25% Eu", "family": "dipole layers between amorphous silica and largely crystalline hafnia", "design": {"dopant": "Eu", "codopant": "Pm", "share": 75}, "added_cations_1e14_per_cm2": {"Eu": 1.81, "Pm": 5.44}, "method": "Learned potentials made this structure. NEP89 quenched the two films, and PET-MAD relaxed them, and then, with every mass set to 25 u, melted the middle of the stack at 5000 K, held it at 3200 K for 4.5 ps, cooled it to 1400 K in 9 ps and then to 100 K, and relaxed it. r²SCAN in VASP at 420 eV (PAW, Γ point, dipole correction) then relaxed it for up to 12 steps, towards 0.12 eV/Å. Atoms tagged 0 stayed where the potentials put them, and those tagged 2 moved as one body. A threshold shift is the vacuum step of a blank, which is the same stack with a layer of HfO₂, less this stack's. The learned potential is poor for open 4f shells, so it melted Y in place of Eu, and only the DFT relaxation tells the two apart. There Eu is trivalent, with its 4f electrons held in the core, so their levels are left out of the gap. The learned potential is poor for open 4f shells, so it melted La in place of Pm, and only the DFT relaxation tells the two apart. There Pm is trivalent, with its 4f electrons held in the core, so their levels are left out of the gap. Our DFT code has no PAW file of Eu, Gd or Yb with 4f in the core, so VASP calculated these cells. The undoped ones are our DFT code's.", "check_against_measurements": "This method missed its check: for six elements, differences between mean shifts were 0.32 V off, where 0.25 was allowed and predicting no change gives 0.44. That supports a large change's direction, and not its size. The other quantities are unchecked. No measured shift was compared for Eu. No measured shift was compared for Pm.", "limits": "There is no silicon channel, gate metal or fixed charge, and the layer was put at the interface by hand. The potentials have no explicit long-range electrostatics. PET-MAD's energies favour large dipoles more than r²SCAN's do, so it probably exaggerates differences between layers. The slab's free faces can set its gap. The melt's height is fixed by an assumed volume for each oxide, which the added thickness mostly repeats.", "note": "This is one small glass. Its step scatters from glass to glass by 0.6 to 1.2 V, depending on the layer, so only the mean of many is a prediction. A state's shares are of its weight inside VASP's PAW spheres, and another division would give other shares.", "caution": "Some of these results are doubtful; see the notes after them.", "zero_of_the_shifts": "The blank only adds HfO₂ to HfO₂, which should shift nothing, yet its vacuum step lies 0.26 ± 0.05 V from that of the stack with no layer, for an unknown cause. So the zero of these shifts is unsure by about that much, and those from the blank were mostly more negative than the measured ones.", "threshold_shift_of_all_cells_V": {"mean": -0.5, "standard_error": 0.063, "cells": 128, "mean_from_the_stack_with_no_layer": -0.236}, "r2SCAN": {"vacuum_step_hafnia_less_silica_eV": -1.302, "slab_gap_eV": 3.617, "highest_filled_state_shares": {"Si": 0.0, "O": 0.8, "Hf": 0.01, "Pm": 0.13, "Eu": 0.06}, "lowest_empty_state_shares": {"Si": 0.0, "O": 0.14, "Hf": 0.86, "Pm": 0.0, "Eu": 0.0}, "threshold_shift_V": -0.178, "largest_force_left_eV_per_angstrom": 0.078, "dopants": {"Eu": {"effective_coordination_number": 5.03, "oxygen_bond_angstrom": 2.309, "share_of_its_oxygens_on_Si": 0.25, "share_of_its_oxygens_on_Hf": 0.42}, "Pm": {"effective_coordination_number": 5.49, "oxygen_bond_angstrom": 2.369, "share_of_its_oxygens_on_Si": 0.39, "share_of_its_oxygens_on_Hf": 0.43}}, "Si_O_Si_bridges": 44, "oxygens_on_one_Si": 8, "O_O_bonds": 0}, "structure_from_the_learned_potentials": {"cell_angstrom": [10.5, 10.5, 29.0], "elements": "Si O Si O O O O O O Si O O Si O O O Si O O O Si O O O Si O O O O O Si O Si Si Si Si Si Si O O O O O Si Si O O O Si O O Si O Si Si O O Si O Si O O O O Si O O O O O Si O O Hf O O O O O O O O Hf Hf O Hf O O Hf O O O O O O O O O Hf Hf Hf Hf Hf Hf Hf O Hf O O O O O Hf Hf Hf Hf O O O Hf O O O Hf O O O Hf O O O O O Hf Hf O O O O Hf O Hf O O O O O O Pm Pm Eu O Pm O O O O O Pm O Eu Pm O Pm", "tags": "00101001100001000111111100000101000011100011011011010110011001000110111021122122111211212121211222121211122111121121221122221122221212211212122111111111111111111111", "positions_angstrom": [[4.132, 8.754, 5.728], [2.688, 8.373, 5.026], [10.33, 9.918, 12.471], [7.721, 10.191, 6.089], [5.548, 7.931, 10.908], [3.812, 10.216, 6.336], [1.936, 1.716, 5.846], [4.254, 2.736, 10.018], [1.297, 0.072, 12.974], [5.612, 3.394, 6.44], [0.353, 2.418, 7.936], [10.269, 0.332, 6.442], [8.254, 7.881, 8.263], [9.511, 2.841, 10.125], [8.756, 3.938, 7.698], [3.432, 5.638, 8.146], [9.342, 2.672, 8.529], [2.253, 1.277, 10.739], [3.019, 8.608, 11.562], [6.768, 2.85, 10.379], [4.207, 8.792, 10.42], [5.707, 5.27, 9.974], [6.662, 0.536, 11.933], [1.64, 6.748, 10.131], [0.407, 1.832, 6.398], [3.043, 1.366, 8.116], [9.001, 9.326, 8.246], [4.945, 4.82, 6.016], [0.233, 7.231, 5.347], [0.295, 8.71, 11.454], [9.237, 6.753, 5.786], [3.667, 7.986, 9.16], [8.638, 3.799, 6.071], [2.546, 6.866, 8.771], [3.883, 5.871, 6.591], [1.753, 7.31, 5.873], [1.594, 7.727, 11.478], [6.739, 2.104, 11.832], [4.336, 10.39, 10.035], [9.83, 2.774, 5.57], [2.514, 5.866, 5.696], [5.71, 3.415, 8.044], [0.561, 2.554, 12.326], [1.842, 1.478, 12.299], [7.04, 8.724, 5.87], [6.352, 4.904, 14.03], [2.66, 9.58, 16.393], [8.46, 1.379, 8.052], [5.579, 3.645, 9.624], [9.68, 0.547, 11.482], [4.424, 7.41, 6.616], [6.523, 6.601, 10.557], [5.634, 8.903, 5.066], [7.511, 5.856, 13.463], [9.622, 2.163, 11.591], [9.16, 6.843, 7.409], [8.917, 5.226, 5.358], [3.51, 1.304, 9.691], [7.728, 7.199, 9.622], [3.354, 1.25, 6.547], [6.888, 8.104, 7.392], [1.554, 7.018, 12.915], [7.098, 3.296, 5.774], [4.581, 2.198, 6.036], [8.854, 0.055, 7.202], [3.084, 1.914, 13.222], [3.486, 4.392, 13.794], [1.863, 7.658, 7.493], [7.316, 6.108, 11.86], [7.39, 7.306, 14.178], [4.27, 2.995, 13.666], [8.114, 7.74, 5.123], [9.18, 1.551, 23.92], [6.944, 1.583, 18.822], [8.19, 6.752, 18.39], [6.371, 1.549, 23.97], [9.181, 5.054, 23.917], [7.988, 8.61, 20.241], [1.441, 3.3, 22.158], [3.936, 8.55, 23.921], [5.697, 10.354, 18.285], [0.114, 5.299, 19.632], [1.462, 8.747, 17.759], [10.475, 10.298, 23.546], [8.366, 3.196, 18.454], [4.181, 3.292, 19.572], [3.931, 1.556, 23.916], [8.176, 5.011, 20.335], [7.808, 1.551, 22.447], [8.137, 1.488, 20.395], [3.972, 6.799, 21.961], [3.556, 1.644, 18.095], [9.187, 8.552, 23.92], [3.526, 4.498, 17.855], [2.83, 4.98, 20.265], [3.928, 5.054, 23.921], [6.37, 5.049, 23.971], [3.966, 3.307, 21.961], [6.984, 4.906, 18.584], [5.225, 6.8, 23.547], [6.759, 8.475, 18.44], [2.56, 5.052, 22.445], [9.738, 3.346, 19.879], [9.402, 6.855, 19.94], [4.188, 6.567, 19.663], [6.691, 3.301, 22.157], [10.478, 6.8, 23.542], [2.466, 9.875, 19.25], [8.231, 0.007, 18.288], [0.92, 3.206, 18.52], [0.125, 1.454, 20.17], [9.217, 3.299, 21.963], [1.662, 5.122, 18.215], [1.657, 1.345, 18.744], [7.808, 5.051, 22.446], [4.269, 10.483, 19.828], [9.22, 10.299, 21.963], [1.122, 5.051, 23.968], [9.613, 1.902, 15.616], [9.516, 10.274, 19.796], [1.121, 1.55, 23.974], [6.377, 8.552, 23.972], [6.694, 10.3, 22.154], [5.22, 3.301, 23.544], [8.269, 2.572, 12.445], [7.054, 0.691, 15.417], [6.696, 6.802, 22.16], [5.228, 10.299, 23.545], [1.444, 10.301, 22.158], [3.971, 10.297, 21.964], [2.843, 1.694, 20.402], [9.221, 6.802, 21.96], [4.831, 2.709, 15.161], [2.563, 8.552, 22.447], [2.557, 1.551, 22.447], [5.442, 1.657, 20.179], [5.414, 4.941, 19.97], [1.447, 6.802, 22.152], [0.045, 8.447, 19.507], [10.471, 3.299, 23.547], [0.038, 8.418, 16.382], [7.813, 8.551, 22.448], [1.128, 8.549, 23.97], [4.895, 8.497, 19.909], [9.42, 9.601, 13.743], [5.52, 2.803, 12.645], [3.004, 6.647, 15.269], [2.47, 7.066, 18.536], [6.831, 9.529, 13.687], [1.374, 5.195, 14.341], [2.739, 8.579, 14.43], [0.644, 5.443, 16.54], [4.659, 0.582, 16.151], [7.237, 4.985, 16.589], [4.629, 9.528, 14.379], [8.966, 5.26, 13.99], [0.304, 0.052, 17.964], [5.844, 3.173, 18.154], [7.86, 3.018, 15.098], [5.611, 6.723, 18.134], [9.209, 10.403, 16.162], [4.859, 5.304, 15.815], [7.436, 8.616, 16.614], [8.879, 6.77, 16.043]]}, "structure_after_r2SCAN": {"cell_angstrom": [10.5, 10.5, 29.0], "elements": "Si O Si O O O O O O Si O O Si O O O Si O O O Si O O O Si O O O O O Si O Si Si Si Si Si Si O O O O O Si Si O O O Si O O Si O Si Si O O Si O Si O O O O Si O O O O O Si O O Hf O O O O O O O O Hf Hf O Hf O O Hf O O O O O O O O O Hf Hf Hf Hf Hf Hf Hf O Hf O O O O O Hf Hf Hf Hf O O O Hf O O O Hf O O O Hf O O O O O Hf Hf O O O O Hf O Hf O O O O O O Pm Pm Eu O Pm O O O O O Pm O Eu Pm O Pm", "tags": "00101001100001000111111100000101000011100011011011010110011001000110111021122122111211212121211222121211122111121121221122221122221212211212122111111111111111111111", "positions_angstrom": [[4.132, 8.754, 5.728], [2.688, 8.373, 5.026], [10.361, 9.951, 12.289], [7.721, 10.191, 6.089], [5.55, 7.878, 10.877], [3.812, 10.216, 6.336], [1.936, 1.716, 5.846], [4.265, 2.717, 10.016], [1.29, 0.091, 12.897], [5.612, 3.394, 6.44], [0.353, 2.418, 7.936], [10.269, 0.332, 6.442], [8.254, 7.881, 8.263], [9.509, 2.93, 10.105], [8.756, 3.938, 7.698], [3.432, 5.638, 8.146], [9.342, 2.672, 8.529], [2.251, 1.275, 10.703], [3.041, 8.574, 11.56], [6.788, 2.779, 10.358], [4.236, 8.779, 10.411], [5.696, 5.232, 9.959], [6.877, 0.43, 11.892], [1.647, 6.716, 10.122], [0.407, 1.832, 6.398], [3.043, 1.366, 8.116], [9.001, 9.326, 8.246], [4.945, 4.82, 6.016], [0.233, 7.231, 5.347], [0.337, 8.776, 11.255], [9.237, 6.753, 5.786], [3.654, 7.998, 9.153], [8.638, 3.799, 6.071], [2.546, 6.866, 8.771], [3.883, 5.871, 6.591], [1.753, 7.31, 5.873], [1.585, 7.747, 11.411], [6.815, 2.004, 11.806], [4.352, 10.382, 10.039], [9.83, 2.774, 5.57], [2.514, 5.866, 5.696], [5.71, 3.415, 8.044], [0.599, 2.631, 12.258], [1.833, 1.514, 12.251], [7.04, 8.724, 5.87], [6.558, 4.727, 13.79], [2.968, 9.836, 16.172], [8.46, 1.379, 8.052], [5.6, 3.606, 9.629], [9.755, 0.628, 11.349], [4.424, 7.41, 6.616], [6.528, 6.562, 10.504], [5.634, 8.903, 5.066], [7.63, 5.821, 13.291], [9.657, 2.235, 11.553], [9.16, 6.843, 7.409], [8.917, 5.226, 5.358], [3.521, 1.294, 9.684], [7.72, 7.196, 9.592], [3.354, 1.25, 6.547], [6.888, 8.104, 7.392], [1.437, 7.097, 12.863], [7.098, 3.296, 5.774], [4.581, 2.198, 6.036], [8.854, 0.055, 7.202], [3.058, 1.936, 13.194], [3.576, 4.498, 13.271], [1.863, 7.658, 7.493], [7.424, 6.023, 11.705], [7.378, 7.278, 13.967], [4.254, 3.065, 13.446], [8.114, 7.74, 5.123], [9.455, 1.859, 23.412], [7.196, 1.845, 18.295], [8.487, 7.061, 17.878], [6.646, 1.856, 23.462], [9.456, 5.361, 23.41], [8.243, 8.863, 19.766], [1.716, 3.608, 21.651], [4.211, 8.857, 23.413], [5.957, 10.614, 17.786], [0.372, 5.556, 19.19], [1.724, 8.994, 17.455], [10.75, 10.606, 23.039], [8.638, 3.446, 17.901], [4.468, 3.578, 19.129], [4.206, 1.864, 23.408], [8.435, 5.303, 19.829], [8.083, 1.858, 21.939], [8.412, 1.824, 19.871], [4.247, 7.107, 21.453], [3.839, 1.787, 17.687], [9.462, 8.859, 23.413], [3.748, 4.688, 17.423], [3.105, 5.265, 19.795], [4.203, 5.361, 23.414], [6.645, 5.357, 23.464], [4.241, 3.614, 21.453], [7.239, 5.215, 18.128], [5.5, 7.108, 23.039], [7.036, 8.764, 17.956], [2.835, 5.359, 21.937], [9.979, 3.583, 19.371], [9.666, 7.117, 19.453], [4.47, 6.859, 19.201], [6.966, 3.608, 21.65], [10.753, 7.108, 23.035], [2.676, 10.146, 18.958], [8.466, 0.205, 17.875], [1.169, 3.457, 18.064], [0.392, 1.734, 19.715], [9.492, 3.607, 21.456], [1.907, 5.373, 17.806], [1.919, 1.611, 18.307], [8.083, 5.358, 21.939], [4.526, 10.772, 19.32], [9.495, 10.606, 21.455], [1.396, 5.358, 23.46], [10.005, 2.124, 15.171], [9.783, 10.553, 19.349], [1.396, 1.857, 23.466], [6.652, 8.859, 23.465], [6.969, 10.607, 21.647], [5.495, 3.608, 23.037], [8.308, 2.587, 12.431], [7.225, 1.094, 15.255], [6.971, 7.109, 21.652], [5.503, 10.606, 23.037], [1.719, 10.608, 21.651], [4.246, 10.605, 21.456], [3.111, 2.036, 19.92], [9.496, 7.109, 21.453], [4.671, 2.976, 15.012], [2.838, 8.859, 21.939], [2.832, 1.858, 21.94], [5.725, 1.924, 19.672], [5.674, 5.231, 19.514], [1.722, 7.11, 21.645], [0.302, 8.718, 19.117], [10.746, 3.607, 23.039], [0.416, 8.58, 15.998], [8.088, 8.858, 21.94], [1.403, 8.856, 23.462], [5.189, 8.784, 19.38], [9.434, 9.574, 13.536], [5.517, 2.575, 12.577], [3.297, 6.656, 14.972], [2.737, 7.309, 18.121], [6.994, 9.551, 13.703], [1.609, 5.279, 14.104], [2.918, 8.676, 14.25], [0.802, 5.676, 16.186], [4.865, 0.836, 15.786], [7.519, 5.284, 16.17], [4.835, 9.695, 14.168], [9.14, 5.361, 13.798], [0.559, 0.296, 17.576], [6.11, 3.482, 17.687], [8.181, 3.252, 14.967], [5.896, 6.971, 17.683], [9.541, 10.634, 15.758], [5.076, 5.308, 15.484], [7.701, 8.888, 16.098], [9.121, 7.018, 15.605]]}, "notes_on_the_results": {"known_limit": "Where our DFT code holds a lanthanide's 4f shell in the core, it uses pslibrary's PAW files with an added f projector. That projector was set by agreement with VASP, so a repeat in VASP isn't wholly independent. "}, "run_times": ["melt and quench of 2 cells with the learned potential PET-MAD, 64 runs (164 atoms): 1,916 to 7,999 s each on 4 vCPUs (AMD EPYC, Intel Xeon).", "r²SCAN relaxation in VASP, 128 runs (164 atoms): 861 to 7,116 s each on 16 vCPUs (AMD EPYC, Intel Xeon).", "HSE06 single point in VASP, 4 runs (164 atoms): 1,146 to 2,007 s each on 16 vCPUs (AMD EPYC)."]}